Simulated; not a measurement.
{"formula": "ZnBe3Se4", "space_group": "P-43m", "property": "point defect", "of": {"defect": "Zn on Be's site"}, "method": {"name": "DD-RSH-CAM supercell at one k-point, with the atoms held where r²SCAN left them after a search in PBEsol, and corrected for its size", "program": "VASP 6.6.1, with our DFT code for the band gap and the permittivities, and pydefect 0.10.1 for the correction", "known_error": "This sort of defect wasn't checked systematically, but donors' levels deeper than 0.1 eV were 0.4 eV from measured ones on average, and anion vacancies' 0.2 eV."}, "notes": ["An electron that might trap itself beside it wasn't sought. Only the nearest neighbours are listed, so longer bonds may be left out.", "The remaining notes are on the crystal's structure and ground state.", "The gap in r²SCAN is typically 20 to 30% too narrow, by our tests."], "values": {"host_band_gap_eV": 4.0, "stable_charges": [0], "transition_levels": []}, "structure": {"cell": {"a": 5.293}, "sites": [["Zn", "1a", 0, 0, 0], ["Be", "3c", 0, 0.5, 0.5], ["Se", "4e", 0.2618, 0.2618, 0.2618]], "relaxed_in": "r²SCAN", "starting_structure": "a calculated one, made by putting other elements into a structure from the Materials Project or the Crystallography Open Database and relaxing it with the learned potential PET-OMat"}, "ground_state": {"method": "r²SCAN", "program": "our DFT code", "energy_above_hull_meV_per_atom": 25, "magnetic_order": "none"}, "notes_on_the_results": {"notes": ["Charges from +2 to −2 were calculated, in a supercell of 64 atoms whose images lie 10.6 Å apart. There, at one mean-value k-point, away from Γ, VASP relaxed 16 defect structures with PBEsol, and then, with r²SCAN, the best at each charge that the defect held. A relaxation stops, often at its first step in the second functional, once it is predicted to gain under 4 meV more in the first or 8 meV in the second, and that gain is counted. One that runs out of steps may have up to 50 meV left. The size correction (after Kumagai and Oba) uses a static permittivity of 8.1.", "VASP then ran DD-RSH-CAM on two of the defect's structures and on the perfect cell, with the atoms held. Those are the states that were stable in r²SCAN or might become so, and the hybrid hasn't tested any other charge. The valence-band top is the perfect cell's highest level, moved by r²SCAN's step from its k-point to the true top, and the gap of 4.0 eV is DD-RSH-CAM's by our DFT code. DD-RSH-CAM's share of exact exchange falls from 100% at short range to 17% at long range, which is the inverse of the crystal's electronic permittivity, and is half way between at 0.4 Å.", "The defect is neutral at every Fermi level, with no level found in the gap. No positive state was found to be stable in the gap. No negative state was found to be stable in the gap.", "Counting from the valence-band top, the study from r²SCAN's energies, in HSE06's gap of 3.6 eV, has no level in the gap.", "At a charge of 0, it has 4 Se at 2.42 Å, where Be had 4 Se at 2.26 Å."]}, "run_times": {"this_property": ["Our DFT code, r²SCAN DFPT permittivity and Born charges with their ground state (8 atoms, 54 k-points, further k-points of its own for the field's response): 15 s on 4 vCPUs (AMD EPYC).", "Our DFT code, RPA@r²SCAN dielectric matrix at one q-point with its ground state (8 atoms, 4 k-points, 1,331 empty bands, 150 eV screening cutoff): 11 s on 16 vCPUs (AMD EPYC).", "Our DFT code, DD-RSH-CAM single point (8 atoms, 32 k-points): 13 s on 16 vCPUs (AMD EPYC).", "Our DFT code, r²SCAN single point (8 atoms, 54 k-points): 6 s on 4 vCPUs (AMD EPYC).", "Our DFT code, HSE06 single point (8 atoms, 32 k-points): 10 s on 16 vCPUs (AMD EPYC).", "Our DFT code, r²SCAN single point with band energies (8 atoms, 128 k-points, bands at 4 k-points): 9 s on 4 vCPUs (AMD EPYC).", "Our DFT code, r²SCAN DFPT Γ-point phonons, permittivity and Born charges with their ground state (8 atoms, 54 k-points, further k-points of its own for the field's response): 44 s on 4 vCPUs (AMD EPYC).", "pydefect, finite-size charge corrections, 14 runs: 2 to 3 s each on 4 vCPUs, summing to 41 s.", "Its runs, timed or not, include those on the perfect crystal, and the semilocal search for the defect's structures."]}}